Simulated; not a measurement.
{"formula": "RbNiPu2S4", "space_group": "Cmcm", "property": "magnetic ground state among collinear orders", "method": {"name": "r²SCAN", "program": "dft", "known_error": "On compounds of Ce, Yb and the actinides in our tests, it told rightly whether a magnet has a net moment or is an antiferromagnet in 29 of 41, and gave moments to 30 of 43 that have no magnetic order."}, "notes": ["The moments are spins alone, and a site's is that within a sphere whose radius is about 0.4 of its atom's shortest bond.", "A label such as S1 counts that element's sites, in the structure's order.", "The values with spin–orbit coupling rest on a further run, with no atom moved and the spins started along c. All the others leave it out. A small change in an actinide's spin doesn't show that the coupling matters little.", "The polarisation is averaged over about 0.1 eV.", "A partly filled 5f shell has several states in r²SCAN, and a calculation can end in one that is up to 0.1 eV per atom above the lowest, with another gap and another ranking of the magnetic orders. In our tests, r²SCAN's volumes for metals with moments on plutonium ran from 6% too small to 10% too large.", "The moments on plutonium are the spins alone, without the orbital moment, which opposes the spin and is usually as large or larger. The real moments on plutonium, and their order, may be quite different, and in many such metals they vanish. With five 5f electrons plutonium's real moment is about 1 μB at most, and with six it is zero, so a larger spin here doesn't mean a larger real moment.", "Without a U, r²SCAN can turn an insulating sulfide or selenide with moments into a metal, as r²SCAN did GaV₄S₈ in our tests, though most such metals had no gap in HSE06 either.", "r²SCAN can give a metal moments that are too large, or that the real one lacks, and can choose the wrong order."], "caution": "Some of these results are doubtful; see the notes after them.", "values": {"magnetic_order": "ferrimagnetic", "kind_of_order_is_decided_in_this_method": false, "net_moment_μB_per_formula_unit": 9.0, "magnetisation_T": 0.54, "site_moments_μB": {"Ni": -0.86, "Pu": 4.68, "S1": -0.08, "S2": -0.12, "S3": -0.09}, "spin_polarisation_at_fermi_level_percent": 100, "whole_band_gap_of_the_insulating_spin_eV": 1.56, "with_spin_orbit": {"sizes_of_spin_moments_μB": {"Ni": 0.82, "Pu": 4.5}, "net_spin_moment_μB_per_formula_unit": 8.72}, "without_it_on_the_same_k_points": {"sizes_of_spin_moments_μB": {"Ni": 0.86, "Pu": 4.68}, "net_spin_moment_μB_per_formula_unit": 9.0}, "list_of_orders": [{"order": "the ground state's order (spins opposed in all of the Ni–Pu pairs at 3.33 Å, none of the Pu–Pu pairs at 4.09 Å, none at 4.14 Å, all of the Ni–Pu pairs at 5.08 Å, none of the Pu–Pu pairs at 5.25 Å and none at 5.73 Å)", "energy_meV_per_magnetic_atom": 0}, {"order": "spins opposed in all of the Ni–Pu pairs at 3.33 Å, none of the Pu–Pu pairs at 4.09 Å, all at 4.14 Å, none of the Ni–Pu pairs at 5.08 Å, none of the Pu–Pu pairs at 5.25 Å and none at 5.73 Å", "energy_meV_per_magnetic_atom": 2.5}, {"order": "spins opposed in all of the Ni–Pu pairs at 3.33 Å, all of the Pu–Pu pairs at 4.09 Å, none at 4.14 Å, all of the Ni–Pu pairs at 5.08 Å, none of the Pu–Pu pairs at 5.25 Å and all at 5.73 Å", "energy_meV_per_magnetic_atom": 6.4}, {"order": "the ground state's order (spins opposed in all of the Ni–Pu pairs at 3.33 Å, none of the Pu–Pu pairs at 4.09 Å, none at 4.14 Å, all of the Ni–Pu pairs at 5.08 Å, none of the Pu–Pu pairs at 5.25 Å and none at 5.73 Å) with another filling of the orbitals", "energy_meV_per_magnetic_atom": 15.3}]}, "structure": {"cell": {"a": 4.022, "b": 14.004, "c": 13.697}, "sites": [["Rb", "4c", 0, 0.1034, 0.25], ["Ni", "4c", 0, 0.836, 0.25], ["Pu", "8f", 0, 0.3658, 0.0583], ["S", "4a", 0, 0, 0], ["S", "4c", 0, 0.4162, 0.25], ["S", "8f", 0, 0.2575, 0.6136]], "relaxed_in": "r²SCAN", "starting_structure": "a calculated one from the Alexandria database"}, "ground_state": {"method": "r²SCAN", "program": "dft", "energy_above_hull_meV_per_atom": 0}, "notes_on_the_results": {"notes": ["By their coarse meshes of k-points, the list's energies can be several meV off.", "The magnetic order is undecided, since the lowest states are too close to rank with confidence. One of them has opposed spins and no net moment, and the values are for another. Spins are opposed in all of the Ni–Pu pairs at 3.33 Å and in none of the Ni–Ni pairs at 4.02 Å. The pairs that S bridges at over 140° are Ni–S–Pu at 5.08 Å (178°), all opposed; and Pu–S–Pu at 5.25 Å (150°) and 5.73 Å (180°), all parallel.", "This is the lowest state found from 18 collinear starts. The list's distances and energies, per Ni or Pu atom, are from rougher runs with fewer k-points, on the structure relaxed from parallel spins. Some spins of a parallel start turned over by themselves, so there is no relaxed parallel state to compare with. The list leaves out further states, from +11.4 up.", "It is a half-metal, with its gap in the minority spin. DFT can miss strong correlation in the 5f bands of plutonium, so the real states at the Fermi level may be quite different."]}}